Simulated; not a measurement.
{"formula": "Sc7V9O24", "space_group": "P1", "property": "band gap", "method": {"name": "HSE06, without phonons or spin–orbit coupling", "program": "dft", "known_error": "In our tests on seven magnetic oxides of Ti or V, HSE06's gap was 0.9 to 2.2 eV wider than the measured one."}, "notes": ["The least direct gap is taken within one spin.", "HSE06's band edges were sought on its k-mesh, at points where the ground state's bands lie at or near their edges, and where its own levels pointed to a narrower gap. So a place that symmetry doesn't fix is usually taken from those bands, and is only rough.", "Excitations within a partly filled d shell can absorb light far below this gap.", "Coordinates of k are in the reciprocal axes of the conventional cell.", "The remaining notes are on the crystal's structure and ground state.", "r²SCAN+U can choose the wrong magnetic order, or give one to a crystal that really has none."], "caution": "The crystal's structure or ground state is in some doubt; see the notes after the results.", "values": {"band_gap_eV": 2.53, "gap_type": "indirect, but nearly direct", "valence_top_at": "near k = (0.12, 0, 0.25)", "conduction_bottom_at": "zone-boundary point k = (0.5, 0.5, −0.5)", "least_direct_gap_eV": 2.55, "least_direct_gap_at": "zone-boundary point k = (0.5, 0.5, −0.5)", "sizes_of_the_largest_moments_within_atomic_spheres_μB": {"V": 1.57}}, "structure": {"cell": {"a": 8.275, "b": 8.294, "c": 8.337, "alpha": 109.56, "beta": 109.8, "gamma": 108.78}, "sites": [["Sc", "1a", 0, 0, 0], ["Sc", "1a", 0.0405, 0.2144, 0.7518], ["Sc", "1a", 0.2498, 0.4637, 0.2855], ["Sc", "1a", 0.4938, 0.9976, 0.4994], ["Sc", "1a", 0.5287, 0.7836, 0.8189], ["Sc", "1a", 0.7466, 0.9583, 0.2851], ["Sc", "1a", 0.8196, 0.533, 0.7856], ["V", "1a", 0.0342, 0.7137, 0.2557], ["V", "1a", 0.0669, 0.4973, 0.5665], ["V", "1a", 0.2821, 0.7479, 0.0345], ["V", "1a", 0.286, 0.2492, 0.5353], ["V", "1a", 0.3151, 0.0295, 0.7827], ["V", "1a", 0.5314, 0.2784, 0.3124], ["V", "1a", 0.5671, 0.4929, 0.0681], ["V", "1a", 0.7802, 0.2508, 0.0401], ["V", "1a", 0.7881, 0.7426, 0.5316], ["O", "1a", 0.0099, 0.2604, -0.0016], ["O", "1a", 0.0136, 0.4954, 0.3151], ["O", "1a", 0.0157, 0.2185, 0.4906], ["O", "1a", 0.064, 0.9766, 0.7762], ["O", "1a", 0.0581, 0.4851, 0.8125], ["O", "1a", 0.0618, 0.7933, 0.0564], ["O", "1a", 0.2301, 0.9808, 0.5028], ["O", "1a", 0.2586, 0.2031, 0.2612], ["O", "1a", 0.2629, 0.7759, 0.787], ["O", "1a", 0.292, 0.7134, 0.2711], ["O", "1a", 0.3293, 0.5119, 0.5714], ["O", "1a", 0.3299, 0.2937, 0.8127], ["O", "1a", 0.5035, 0.6965, 0.0257], ["O", "1a", 0.5145, 0.0184, 0.2575], ["O", "1a", 0.5168, 0.5177, 0.2905], ["O", "1a", 0.5547, 0.0158, 0.7649], ["O", "1a", 0.5498, 0.287, 0.5774], ["O", "1a", 0.5456, 0.2291, 0.0674], ["O", "1a", 0.7396, 0.7394, 0.7533], ["O", "1a", 0.7491, 0.9756, 0.5454], ["O", "1a", 0.7744, 0.4727, -0.0041], ["O", "1a", 0.7922, 0.0247, 0.082], ["O", "1a", 0.8149, 0.505, 0.5158], ["O", "1a", 0.8297, 0.7479, 0.3082]], "relaxed_in": "r²SCAN+U (U = 1 eV on V)", "starting_structure": "a calculated one from the Materials Project"}, "ground_state": {"method": "r²SCAN+U", "program": "dft", "energy_above_hull_meV_per_atom": 13, "band_gap_eV": 1.04, "magnetic_order": "ferromagnetic", "kind_of_order_is_decided_in_this_method": false}, "notes_on_the_results": {"notes": ["Both edges belong to the majority spin.", "The remaining notes are on the crystal's structure and ground state.", "The magnetic order is undecided, since the lowest states are too close to rank with confidence.", "The gap depends on the order: in r²SCAN+U and on the same k-points, another state, with opposed spins and no net moment, has a gap that is 0.09 eV wider."]}, "run_times": {"this_property": ["HSE06 single point with band energies (40 atoms, 3×3×3 k-mesh, bands at 3 k-points, spin-polarised): 5.0 min on 32 vCPUs (AMD EPYC)."]}}